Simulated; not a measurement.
{"series": "Responses to fields and strains: Hf0.5Zr0.5O2 with 2n Y on cation sites and n anion vacancies, in a cell of 32 formula units, as a (111) film at 0% strain", "what_changes": "the number n", "about": "These values are gathered from the members' own records, and the series may have further members that aren't given here. A pair of members is compared in the methods that have both. The methods disagree on it if two put it in opposite orders, each by more than any stated margin, and it's otherwise too close to tell if one is within that margin. Signs are counted likewise. A percentage is null where the mean size is within the margin. Agreement between methods doesn't show that they're right.", "quantities": [{"quantity": "the polar phase's static permittivity normal to the film", "methods_and_checks": ["DFT, for one domain at 0 K, from structures that the learned potential PET-MAD proposed. Each functional has its own relaxations. Against measurements, the static permittivity of stress-free cells in r²SCAN+rVV10 had errors of −31 to +145% (8 values) in HfO2 and its alloys and −11 to +27% (6 values) in ZrO2 and its alloys."], "members": [{"member": "n = 0 (Hf16Zr16O64)", "r²SCAN+rVV10": 23.0, "r²SCAN": 23.7, "PBEsol": 24.3, "LDA": 22.8}, {"member": "n = 1 (Hf15Zr15Y2O63)", "r²SCAN+rVV10": 22.6, "r²SCAN": 23.3, "PBEsol": 23.9, "LDA": 22.6}, {"member": "n = 2 (Hf14Zr14Y4O62)", "r²SCAN+rVV10": 23.9, "r²SCAN": 24.2, "PBEsol": 25.4, "LDA": 25.9}], "agreement": {"margin": 0.2, "all methods": {"on_each_member's_sign": {"agree": 3, "disagree": 0}, "on_each_pair's_order": {"agree": 2, "disagree": 0, "too_close_to_tell": 1}}, "r²SCAN against r²SCAN+rVV10": {"on_each_member's_sign": {"agree": 3, "disagree": 0}, "on_each_pair's_order": {"agree": 3, "disagree": 0}, "mean_difference": 0.567, "mean_absolute_difference_as_percent_of_the_mean_size": 2.4, "mean_absolute_difference_in_changes_between_members_as_percent_of_their_mean_size": 30.8}, "PBEsol against r²SCAN+rVV10": {"on_each_member's_sign": {"agree": 3, "disagree": 0}, "on_each_pair's_order": {"agree": 3, "disagree": 0}, "mean_difference": 1.37, "mean_absolute_difference_as_percent_of_the_mean_size": 5.9, "mean_absolute_difference_in_changes_between_members_as_percent_of_their_mean_size": 15.4}, "LDA against r²SCAN+rVV10": {"on_each_member's_sign": {"agree": 3, "disagree": 0}, "on_each_pair's_order": {"agree": 2, "disagree": 0, "too_close_to_tell": 1}, "mean_difference": 0.6, "mean_absolute_difference_as_percent_of_the_mean_size": 3.2, "mean_absolute_difference_in_changes_between_members_as_percent_of_their_mean_size": 169.2}}}, {"quantity": "the polar phase's e33, in C/m²", "methods_and_checks": ["DFT, for one domain at 0 K, from structures that the learned potential PET-MAD proposed. Each functional has its own relaxations. Signs are for an axis along the polarisation, as counted from the fluorite structure. This quantity wasn't checked against measurements in HfO2 or ZrO2."], "members": [{"member": "n = 0 (Hf16Zr16O64)", "r²SCAN+rVV10": -1.51, "r²SCAN": -1.37, "PBEsol": -1.44, "LDA": -1.61}, {"member": "n = 1 (Hf15Zr15Y2O63)", "r²SCAN+rVV10": -1.35, "r²SCAN": -1.18, "PBEsol": -1.25, "LDA": -1.44}, {"member": "n = 2 (Hf14Zr14Y4O62)", "r²SCAN": -0.45, "PBEsol": -0.51, "LDA": -0.65}]}, {"quantity": "the polar phase's d33 with its plane clamped, in pm/V", "methods_and_checks": ["DFT, for one domain at 0 K, from structures that the learned potential PET-MAD proposed. Each functional has its own relaxations. Signs are for an axis along the polarisation, as counted from the fluorite structure. This quantity wasn't checked against measurements in HfO2 or ZrO2."], "members": [{"member": "n = 0 (Hf16Zr16O64)", "r²SCAN+rVV10": -2.18, "r²SCAN": -2.38, "PBEsol": -2.06, "LDA": -1.77}, {"member": "n = 1 (Hf15Zr15Y2O63)", "r²SCAN+rVV10": -1.98, "r²SCAN": -2.07, "PBEsol": -1.79, "LDA": -1.5}, {"member": "n = 2 (Hf14Zr14Y4O62)", "r²SCAN": -0.19, "PBEsol": 0.52, "LDA": 2.88}]}, {"quantity": "the tetragonal phase's static permittivity normal to the film, with its fourfold axis at about 55° to the film's normal", "methods_and_checks": ["DFT, for one domain at 0 K, from structures that the learned potential PET-MAD proposed. Each functional has its own relaxations. Against measurements, the static permittivity of stress-free cells in r²SCAN+rVV10 had errors of −31 to +145% (8 values) in HfO2 and its alloys and −11 to +27% (6 values) in ZrO2 and its alloys."], "members": [{"member": "n = 0 (Hf16Zr16O64)", "r²SCAN+rVV10": 66.4, "r²SCAN": 85.7, "PBEsol": 68.5, "LDA": 48.3}, {"member": "n = 1 (Hf15Zr15Y2O63)", "r²SCAN+rVV10": 44.9, "r²SCAN": 42.5, "PBEsol": 43.1, "LDA": 37.2}, {"member": "n = 2 (Hf14Zr14Y4O62)", "note": "In every method the tetragonal cell has distorted with the cell's own period, and only 29% of the Hf and Zr that could have eight bonds keep them. That can halve its permittivity.", "r²SCAN+rVV10": 25.8, "r²SCAN": 27.0, "PBEsol": 27.6, "LDA": 27.1}], "agreement": {"margin": 0.5, "all methods": {"on_each_member's_sign": {"agree": 3, "disagree": 0}, "on_each_pair's_order": {"agree": 3, "disagree": 0}}, "r²SCAN against r²SCAN+rVV10": {"on_each_member's_sign": {"agree": 3, "disagree": 0}, "on_each_pair's_order": {"agree": 3, "disagree": 0}, "mean_difference": 6.03, "mean_absolute_difference_as_percent_of_the_mean_size": 16.7, "mean_absolute_difference_in_changes_between_members_as_percent_of_their_mean_size": 53.4}, "PBEsol against r²SCAN+rVV10": {"on_each_member's_sign": {"agree": 3, "disagree": 0}, "on_each_pair's_order": {"agree": 3, "disagree": 0}, "mean_difference": 0.7, "mean_absolute_difference_as_percent_of_the_mean_size": 4.2, "mean_absolute_difference_in_changes_between_members_as_percent_of_their_mean_size": 9.6}, "LDA against r²SCAN+rVV10": {"on_each_member's_sign": {"agree": 3, "disagree": 0}, "on_each_pair's_order": {"agree": 3, "disagree": 0}, "mean_difference": -8.17, "mean_absolute_difference_as_percent_of_the_mean_size": 19.8, "mean_absolute_difference_in_changes_between_members_as_percent_of_their_mean_size": 47.8}}}, {"quantity": "the monoclinic phase's static permittivity normal to the film, with its long axis (when stress-free) at about 55° to the film's normal, its twofold axis at about 55° to the film's normal and the normal within its acute angle", "methods_and_checks": ["DFT, for one domain at 0 K, from structures that the learned potential PET-MAD proposed. Each functional has its own relaxations. Against measurements, the static permittivity of stress-free cells in r²SCAN+rVV10 had errors of −31 to +145% (8 values) in HfO2 and its alloys and −11 to +27% (6 values) in ZrO2 and its alloys."], "members": [{"member": "n = 0 (Hf16Zr16O64)", "note": "In every method the monoclinic cell lies 27 to 32% of the way from the pure phase to the tetragonal phase, so its permittivity can be far from an undistorted one's.", "r²SCAN+rVV10": 21.6, "r²SCAN": 22.0, "PBEsol": 22.1, "LDA": 21.0}, {"member": "n = 1 (Hf15Zr15Y2O63)", "note": "In every method the monoclinic cell lies 34 to 42% of the way from the pure phase to the tetragonal phase, so its permittivity can be far from an undistorted one's.", "r²SCAN+rVV10": 24.6, "r²SCAN": 23.5, "PBEsol": 23.8}], "agreement": {"margin": 0.2, "all methods": {"on_each_member's_sign": {"agree": 2, "disagree": 0}, "on_each_pair's_order": {"agree": 1, "disagree": 0}}, "r²SCAN against r²SCAN+rVV10": {"on_each_member's_sign": {"agree": 2, "disagree": 0}, "on_each_pair's_order": {"agree": 1, "disagree": 0}, "mean_difference": -0.35, "mean_absolute_difference_as_percent_of_the_mean_size": 3.2, "mean_absolute_difference_in_changes_between_members_as_percent_of_their_mean_size": 50.0}, "PBEsol against r²SCAN+rVV10": {"on_each_member's_sign": {"agree": 2, "disagree": 0}, "on_each_pair's_order": {"agree": 1, "disagree": 0}, "mean_difference": -0.15, "mean_absolute_difference_as_percent_of_the_mean_size": 2.8, "mean_absolute_difference_in_changes_between_members_as_percent_of_their_mean_size": 43.3}}}]}